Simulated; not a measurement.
{"series": "surface segregation, as the crystal changes (dopant: Ca; its sublattice: cation sites; face: (10-10); cover: none)", "what_changes": "the crystal", "about": "These values are gathered from the members' own records, and the series may have further members that aren't given here. A pair of members is compared in the methods that have both. The methods disagree on it if two put it in opposite orders, each by more than any stated margin, and it's otherwise too close to tell if one is within that margin. Signs are counted likewise. A percentage is null where the mean size is within the margin. Agreement between methods doesn't show that they're right.", "quantities": [{"quantity": "the segregation energy from a deep layer to the lowest site in the outermost layer of the atoms that it replaces, with any cover left in place, in eV", "methods_and_checks": ["Plane-wave PAW DFT on slabs in the DFT code, with no zero-point terms. The structures were relaxed with r²SCAN+rVV10, and any other method is a single point on those. This sort of step missed our check against measurements. Against 6 measured segregation enthalpies on Si(001) and Ge(001), r²SCAN+rVV10 was off by 0.29 eV on average (53% of their mean size), and too low in 4. On the same structures the error was 0.30 eV (53%) in HSE06-D3(BJ), 0.26 eV (47%) in rev-vdW-DF2, 0.28 eV (51%) in RPBE. Of 9 differences over 0.3 eV between those cases, r²SCAN+rVV10 had the right sign in 8, and was off by 0.39 eV (72%) on average. The references are all one laboratory's, from growth that may not have reached equilibrium, and no compound was checked. RPBE has no dispersion term, so can put a state that dispersion binds, as it does a large adsorbed molecule, far too high. The methods' agreement is therefore also counted without it. "], "members": [{"member": "AlN", "note": "Its own record lists a doubt.", "r²SCAN+rVV10": -3.61, "HSE06-D3(BJ)": -3.91, "rev-vdW-DF2": -3.16, "RPBE": -3.32}, {"member": "GaN", "note": "Its own record lists a doubt.", "r²SCAN+rVV10": -2.91, "HSE06-D3(BJ)": -3.15, "rev-vdW-DF2": -2.48, "RPBE": -2.54}, {"member": "InN", "note": "Its own record lists a doubt.", "r²SCAN+rVV10": -1.66, "HSE06-D3(BJ)": -1.99, "rev-vdW-DF2": -1.24, "RPBE": -1.25}], "agreement": {"margin": 0.03, "all methods but RPBE": {"on_each_member's_sign": {"agree": 3, "disagree": 0}, "on_each_pair's_order": {"agree": 3, "disagree": 0}}, "all methods": {"on_each_member's_sign": {"agree": 3, "disagree": 0}, "on_each_pair's_order": {"agree": 3, "disagree": 0}}, "HSE06-D3(BJ) against r²SCAN+rVV10": {"on_each_member's_sign": {"agree": 3, "disagree": 0}, "on_each_pair's_order": {"agree": 3, "disagree": 0}, "mean_difference": -0.29, "mean_absolute_difference_as_percent_of_the_mean_size": 10.6, "mean_absolute_difference_in_changes_between_members_as_percent_of_their_mean_size": 4.6}, "rev-vdW-DF2 against r²SCAN+rVV10": {"on_each_member's_sign": {"agree": 3, "disagree": 0}, "on_each_pair's_order": {"agree": 3, "disagree": 0}, "mean_difference": 0.433, "mean_absolute_difference_as_percent_of_the_mean_size": 15.9, "mean_absolute_difference_in_changes_between_members_as_percent_of_their_mean_size": 1.5}, "RPBE against r²SCAN+rVV10": {"on_each_member's_sign": {"agree": 3, "disagree": 0}, "on_each_pair's_order": {"agree": 3, "disagree": 0}, "mean_difference": 0.357, "mean_absolute_difference_as_percent_of_the_mean_size": 13.1, "mean_absolute_difference_in_changes_between_members_as_percent_of_their_mean_size": 6.2}}}, {"quantity": "the segregation energy from a deep layer to the lowest site in the second outermost layer of the atoms that it replaces, with any cover left in place, in eV", "methods_and_checks": ["Plane-wave PAW DFT on slabs in the DFT code, with no zero-point terms. The structures were relaxed with r²SCAN+rVV10, and any other method is a single point on those. This sort of step missed our check against measurements. Against 6 measured segregation enthalpies on Si(001) and Ge(001), r²SCAN+rVV10 was off by 0.29 eV on average (53% of their mean size), and too low in 4. On the same structures the error was 0.30 eV (53%) in HSE06-D3(BJ), 0.26 eV (47%) in rev-vdW-DF2, 0.28 eV (51%) in RPBE. Of 9 differences over 0.3 eV between those cases, r²SCAN+rVV10 had the right sign in 8, and was off by 0.39 eV (72%) on average. The references are all one laboratory's, from growth that may not have reached equilibrium, and no compound was checked. RPBE has no dispersion term, so can put a state that dispersion binds, as it does a large adsorbed molecule, far too high. The methods' agreement is therefore also counted without it. "], "members": [{"member": "AlN", "note": "Its own record lists a doubt.", "r²SCAN+rVV10": -0.59, "HSE06-D3(BJ)": -0.73, "rev-vdW-DF2": -0.49, "RPBE": -0.6}, {"member": "GaN", "note": "Its own record lists a doubt.", "r²SCAN+rVV10": -0.42, "HSE06-D3(BJ)": -0.5, "rev-vdW-DF2": -0.35, "RPBE": -0.4}, {"member": "InN", "note": "Its own record lists a doubt.", "r²SCAN+rVV10": -0.18, "HSE06-D3(BJ)": -0.51, "rev-vdW-DF2": -0.03, "RPBE": -0.04}], "agreement": {"margin": 0.03, "all methods but RPBE": {"on_each_member's_sign": {"agree": 2, "disagree": 0, "too_close_to_tell": 1}, "on_each_pair's_order": {"agree": 2, "disagree": 0, "too_close_to_tell": 1}}, "all methods": {"on_each_member's_sign": {"agree": 2, "disagree": 0, "too_close_to_tell": 1}, "on_each_pair's_order": {"agree": 2, "disagree": 0, "too_close_to_tell": 1}}, "HSE06-D3(BJ) against r²SCAN+rVV10": {"on_each_member's_sign": {"agree": 3, "disagree": 0}, "on_each_pair's_order": {"agree": 2, "disagree": 0, "too_close_to_tell": 1}, "mean_difference": -0.183, "mean_absolute_difference_as_percent_of_the_mean_size": 46.2, "mean_absolute_difference_in_changes_between_members_as_percent_of_their_mean_size": 61.0}, "rev-vdW-DF2 against r²SCAN+rVV10": {"on_each_member's_sign": {"agree": 2, "disagree": 0, "too_close_to_tell": 1}, "on_each_pair's_order": {"agree": 3, "disagree": 0}, "mean_difference": 0.107, "mean_absolute_difference_as_percent_of_the_mean_size": 26.9, "mean_absolute_difference_in_changes_between_members_as_percent_of_their_mean_size": 19.5}, "RPBE against r²SCAN+rVV10": {"on_each_member's_sign": {"agree": 3, "disagree": 0}, "on_each_pair's_order": {"agree": 3, "disagree": 0}, "mean_difference": 0.05, "mean_absolute_difference_as_percent_of_the_mean_size": 14.3, "mean_absolute_difference_in_changes_between_members_as_percent_of_their_mean_size": 36.6}}}]}